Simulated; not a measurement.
{"formula": "LaRh3Pt2", "space_group": "P6/mmm", "property": "relaxed structure and formation energy", "method": {"name": "r²SCAN", "program": "our DFT code", "known_error": "On alloys and other crystals with few anions or none in our tests, it missed measured formation enthalpies by 0.05 eV per atom and volumes by 1.5% on average. Its competing phases and elements may have used any of our builds. Put on one zero, their energies agreed within 0.13 meV per atom in nine of ten, but about one magnetic run in fifty ended in another state."}, "notes": ["A learned potential took the relaxation's first steps, and DFT finished it. No distortion of lower symmetry was looked for, except any that an order of spins or orbitals brings, so the crystal may be unstable against one.", "The values with spin–orbit coupling rest on a further run, with no atom moved. All the others leave it out. In our tests on six compounds, our DFT code and VASP differed by 0.01 eV per atom on average in the coupling's effect on the formation energy.", "The hull is built from a list of measured and predicted phases of these elements, in the same method. Most of those were relaxed by a learned potential and then loosely by DFT, which in a few left the potential's cell as it was.", "In our tests the cohesive energies of 22 transition metals missed by 0.4 eV per atom on average, and a compound carries its elements' errors in proportion.", "The states at the Fermi level are averaged over about 0.1 eV.", "The formation energy is relative to double hcp La, fcc Rh and fcc Pt.", "Our list of phases has no other structure of this formula, so none was compared."], "values": {"formation_energy_eV_per_atom": -0.573, "energy_above_hull_meV_per_atom": 33, "cohesive_energy_eV_per_atom": 5.84, "band_gap_eV": 0.0, "states_at_fermi_level_per_eV_per_atom": 0.74, "unenhanced_sommerfeld_coefficient_mJ_per_K2_per_mol_of_atoms": 1.73, "density_g_per_cm3": 12.98, "volume_Å3_per_atom": 17.87, "magnetic_order": "none", "formation_energy_with_spin_orbit_eV_per_atom": -0.561, "band_gap_with_spin_orbit_eV": 0.0, "states_at_fermi_level_with_spin_orbit_per_eV_per_atom": 0.77, "dimensions_of_bonding": 3, "is_polar": false, "nearest_neighbours_Å": {"Rh–Pt": 2.66, "La–Pt": 3.08}, "neighbours": {"La": "6 Pt at 3.08 Å and 12 Rh at 3.44 Å", "Rh": "4 Pt at 2.66 Å, 4 Rh at 2.67 Å and 4 La at 3.44 Å [icosahedron]", "Pt": "6 Rh at 2.66 Å, 3 La at 3.08 Å and 3 Pt at 3.08 Å"}, "lowest_mixture_of_other_formulas": [{"formula": "La2Rh3Pt4", "space_group": "P1", "share_of_atoms": 0.75, "formation_energy_eV_per_atom": -0.808, "structure_is_from": "our own calculations"}, {"formula": "Rh", "share_of_atoms": 0.25}], "energy_above_that_mixture_meV_per_atom": 33}, "structure": {"cell": {"a": 5.343, "c": 4.337}, "sites": [["La", "1a", 0, 0, 0], ["Rh", "3g", 0.5, 0, 0.5], ["Pt", "2c", "1/3", "2/3", 0]], "relaxed_in": "r²SCAN", "before_relaxation": {"source": "a calculated one from the Alexandria database", "space_group": "P6/mmm", "cell": {"a": 5.364, "c": 4.397}, "sites": [["La", "1a", 0, 0, 0], ["Rh", "3g", 0.5, 0, 0.5], ["Pt", "2c", "1/3", "2/3", 0]]}}, "notes_on_the_results": {"notes": ["The relaxed crystal is itself among the listed phases, one built by analogy with a form of LaNi₂Rh₃.", "No lower state came from starting with parallel or opposed spins."]}, "run_times": {"relaxation_and_ground_state": ["The learned potential PET-MAD, first guess at the structure, which DFT may not use (6 atoms): 13 s on 4 vCPUs (AMD EPYC).", "Our DFT code, r²SCAN single point, 11 runs: from 6 s (6 atoms, 392 k-points, light settings) to 52 s (12 atoms, 192 k-points, spin-polarised, light settings) on 4 vCPUs (AMD EPYC), summing to 3.3 min.", "Our DFT code, r²SCAN single point (12 atoms, 196 k-points, spin-polarised, light settings): 16 s on 16 vCPUs (AMD EPYC).", "Our DFT code, r²SCAN relaxation (6 atoms, 441 k-points, 5 steps): 11 s on 4 vCPUs (AMD EPYC).", "Our DFT code, r²SCAN relaxation (6 atoms, 972 k-points, 4 steps): 8 s on 16 vCPUs (AMD EPYC).", "Our DFT code, r²SCAN single point with band energies (6 atoms, 576 k-points, bands at 166 k-points): 11 s on 4 vCPUs (AMD EPYC).", "Our DFT code, r²SCAN single point with density of states (6 atoms, 252 k-points, 2,016-point k-mesh for the density of states): 9 s on 4 vCPUs (AMD EPYC).", "Our DFT code, r²SCAN+SOC single point with density of states (6 atoms, 252 k-points, 2,016-point k-mesh for the density of states): 15 s on 16 vCPUs (AMD EPYC).", "Together these used 27 vCPU-minutes."]}}